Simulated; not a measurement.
{"formula": "AgCrSnS3", "space_group": "Cmcm", "property": "magnetic ground state among collinear orders", "method": {"name": "r²SCAN", "program": "dft", "known_error": "On insulators without a U in our tests, it told rightly whether a magnet has a net moment or is an antiferromagnet in 124 of 135, missed measured ordered moments by 0.4 μB on average, and gave an order to 9 of 22 that really have none. Its competing phases and elements may have used one too. Put on one zero, their energies agreed within 0.13 meV per atom in nine of ten, but about one magnetic run in fifty ended in another state."}, "notes": ["The moments are spins alone, and a site's is that within a sphere whose radius is about 0.4 of its atom's shortest bond.", "A label such as S2 counts that element's sites, in the structure's order.", "The values with spin–orbit coupling rest on a further run, with no atom moved and the spins started along c. All the others leave it out."], "caution": "Some of these results are doubtful; see the notes after them.", "structure": {"cell": {"a": 3.58, "b": 14.704, "c": 9.624}, "sites": [["Ag", "4c", 0, 0.3169, 0.25], ["Cr", "4a", 0, 0, 0], ["Sn", "4c", 0, 0.6626, 0.25], ["S", "4c", 0, 0.0376, 0.25], ["S", "8f", 0, 0.3903, 0.0219]], "relaxed_in": "r²SCAN", "starting_structure": "a calculated one from the Open Quantum Materials Database"}, "values": {"magnetic_order": "antiferromagnetic", "kind_of_order_is_decided_in_this_method": true, "net_moment_μB_per_formula_unit": 0.0, "site_moments_μB": {"Cr": [2.75, -2.75], "S2": [0.05, -0.05]}, "with_spin_orbit": {"sizes_of_spin_moments_μB": {"Cr": 2.75}}, "without_it_on_the_same_k_points": {"sizes_of_spin_moments_μB": {"Cr": 2.75}}, "list_of_orders": [{"order": "spins opposed in none of the Cr–Cr pairs at 3.58 Å, all at 4.81 Å and all at 7.57 Å", "energy_meV_per_magnetic_atom": -5.1}, {"order": "the ground state's order (spins opposed in none of the Cr–Cr pairs at 3.58 Å, all at 4.81 Å and none at 7.57 Å)", "energy_meV_per_magnetic_atom": -5.0}, {"order": "spins opposed in none of the Cr–Cr pairs at 3.58 Å, half at 4.81 Å and all at 7.57 Å", "energy_meV_per_magnetic_atom": -2.1}, {"order": "spins opposed in none of the Cr–Cr pairs at 3.58 Å, half at 4.81 Å and none at 7.57 Å", "energy_meV_per_magnetic_atom": -1.6}, {"order": "parallel spins", "energy_meV_per_magnetic_atom": 0}]}, "ground_state": {"method": "r²SCAN", "program": "dft", "energy_above_hull_meV_per_atom": 54}, "notes_on_the_results": {"notes": ["By their coarse meshes of k-points, the list's energies can be several meV off.", "Spins are parallel out to 3.58 Å, and opposed in all of the Cr–Cr pairs at 4.81 Å and in all at 6.00 Å. The spins form alternating (001) layers, 4.8 Å apart. The pairs that S bridges at over 140° are Cr–S–Cr at 4.81 Å (154°), all opposed.", "This is the lowest state found from 11 collinear starts. The list's distances and energies, per Cr, are from rougher runs with fewer k-points, on the structure relaxed from parallel spins. With the full k-points, and relaxed only where that promised a gain, this state lies 4.8 meV per Cr below parallel spins. Relaxing this order promised next to no gain, so its structure is the one to which the parallel start relaxed. The order that is lowest in the list has no final run to set against this one, so the pattern of the opposed spins is in doubt. In rougher runs, whose k-points may differ, another magnetic order lies only 3.5 meV per Cr above the one that is given, and has a gap in r²SCAN that is about 0.4 eV narrower. The list leaves out further states, from −1.5 up.", "Without a U, the gap in r²SCAN of a compound with moments on an open d shell can be several times too narrow."]}}